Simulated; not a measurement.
{"formula": "CuNiFe2Cr8S16", "space_group": "R3m", "property": "orbital make-up of the electronic states", "method": {"name": "r²SCAN, with Löwdin's projections of the states", "program": "our DFT code", "known_error": "In our tests on 61 crystals, our DFT code and VASP agreed within 0.05 eV on a centre and 1 point on a share nine times in ten, but another choice of orbitals often changes a share by 10 to 60% of itself, and typically moves a centre by 0.1 eV, or by 0.3 for an early metal's d and 0.7 for a metal's p."}, "notes": ["Our DFT code projects the states on free atoms' orbitals, made orthogonal by Löwdin's method, and our own script averages over energy, so counts and shares are approximate.", "A shell's centre is the mean energy of the middle 80% of its filled states, over all its element's atoms, and its marks are the means around their 10% and 90% points. Its count includes its share of the bonds, so a formally empty shell has one too.", "Energies are from the valence-band top, and states are counted down to −12 eV, or −17 for Cr 3d and S 3p. A shell may have gaps between its marks, so its centre is a mean and needn't be a level. Weight in a distant band can pull a mark far out, and the centre too.", "The shares of the highest filled and the lowest empty state are means over any states that are degenerate with them. Those within 0.3 eV can differ, since a flatter band nearby can outweigh that state.", "The rest of the states lies in shells that aren't named, such as most elements' outer s, or in no orbital, as between the atoms. Most metals' empty p shells aren't projected on, so their neighbours' counts and shares take in part of that weight.", "The remaining notes are on the crystal's structure and ground state.", "r²SCAN's large moments can open a gap in a chalcogenide or pnictide of Fe, Co or Ni that is really a metal, as FeSe is, though a real gap may also be over twice as wide.", "r²SCAN can choose the wrong magnetic order, or give one to a crystal that really has none."], "values": {"filled_shells": {"Cu 3d": {"electrons_per_atom": 9.7, "centre_eV": -1.99, "lower_mark_eV": -3.9, "upper_mark_eV": -0.8}, "Ni 3d": {"electrons_per_atom": 8.6, "centre_eV": -1.98, "lower_mark_eV": -4.3, "upper_mark_eV": -0.4}, "Fe 3d": {"electrons_per_atom": 6.2, "centre_eV": -4.26, "lower_mark_eV": -5.7, "upper_mark_eV": -1.4}, "Cr 3d": {"electrons_per_atom": 4.7, "centre_eV": -2.55, "lower_mark_eV": -5.9, "upper_mark_eV": -1.1}, "S 3p": {"electrons_per_atom": 4.7, "centre_eV": -3.67, "lower_mark_eV": -5.7, "upper_mark_eV": -1.4}}, "shares_within_0.3_eV_of_the_valence_band_top_percent": {"Ni 3d": 45, "Cr 3d": 18, "S 3p": 17, "Fe 3d": 12, "Cu 3d": 1, "the rest": 8}, "shares_within_0.3_eV_of_the_conduction_band_bottom_percent": {"Fe 3d": 60, "Cr 3d": 14, "S 3p": 12, "Ni 3d": 7, "the rest": 6}, "shares_of_the_highest_filled_state_percent": {"Ni 3d": 43, "S 3p": 24, "Cr 3d": 22, "Fe 3d": 4, "Cu 3d": 1, "the rest": 7}, "shares_of_the_lowest_empty_state_percent": {"Fe 3d": 82, "Cr 3d": 8, "S 3p": 5, "Ni 3d": 1, "the rest": 3}, "other_spins_edge_below_the_valence_band_top_eV": 0.12, "other_spins_edge_above_the_conduction_band_bottom_eV": 0.66, "top_and_bottom_have_opposite_spins": false}, "structure": {"cell": {"a": 7.012, "c": 34.177}, "sites": [["Cu", "3a", 0, 0, 0.0004], ["Ni", "3a", 0, 0, 0.5013], ["Fe", "3a", 0, 0, 0.1251], ["Fe", "3a", 0, 0, 0.6253], ["Cr", "3a", 0, 0, 0.3136], ["Cr", "3a", 0, 0, 0.8133], ["Cr", "9b", 0.1637, 0.8363, 0.396], ["Cr", "9b", 0.1639, 0.8361, 0.8954], ["S", "3a", 0, 0, 0.1914], ["S", "3a", 0, 0, 0.4348], ["S", "3a", 0, 0, 0.6919], ["S", "3a", 0, 0, 0.9335], ["S", "9b", 0.1569, 0.8431, 0.2695], ["S", "9b", 0.1567, 0.8433, 0.7697], ["S", "9b", 0.177, 0.823, 0.5214], ["S", "9b", 0.1777, 0.8223, 0.0225]], "relaxed_in": "r²SCAN", "starting_structure": "a calculated one from the Materials Project"}, "ground_state": {"method": "r²SCAN", "program": "our DFT code", "energy_above_hull_meV_per_atom": 0, "magnetic_order": "ferrimagnetic"}, "run_times": {"this_property": ["Our DFT code, r²SCAN single point with density of states (28 atoms, 5×5×5 k-mesh, 10×10×10 k-mesh for the density of states, spin-polarised): 5.7 min on 16 vCPUs (AMD EPYC)."]}}